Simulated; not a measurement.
{"formula": "BaTa2O3(PO4)2", "space_group": "R-3m", "property": "surface energy and band edges", "of": {"face": "(0 0 0 1)", "termination": "half a plane of Ba, with O at 0.43 Å beneath it as cut"}, "method": {"name": "r²SCAN on a slab, with HSE06 for the band edges that are marked so", "program": "dft", "known_error": "In our tests on ten faces, ionisation energies were on average 0.4 eV off in HSE06 and 0.8 in r²SCAN, and up to 1.1 and 1.7 too low (MgO), and seven faces' affinities 0.3 and 0.4 eV off on average, and up to 0.9 and 1.2; the surface energy is untested."}, "notes": ["The cut leaves half of one plane on each side, and a face that ends in a whole plane can have very different values.", "The cut breaks 24.8 Ba–O (2.94 to 3.08 Å) bonds per nm², for the two new faces together.", "The slab is bare and stoichiometric. A learned potential (PET-OMat) chose its cut and starting positions, from which r²SCAN relaxed it, with its middle held. A reconstruction may have been missed.", "The values leave out spin–orbit coupling.", "The remaining notes are on the crystal's structure and ground state.", "In a wide-gap oxide of Ti, V, Nb, Ta, Mo or W, the gap in r²SCAN is typically 0 to 15% below the measured edge of absorption, by our tests."], "structure": {"cell": {"a": 5.29, "c": 29.153}, "sites": [["Ba", "3a", 0, 0, 0], ["Ta", "6c", 0, 0, 0.1292], ["P", "6c", 0, 0, 0.3997], ["O", "6c", 0, 0, 0.3481], ["O", "9d", 0.5, 0, 0.5], ["O", "18h", 0.1588, 0.8412, 0.5819]], "relaxed_in": "r²SCAN", "starting_structure": "a calculated one, made by putting other elements into a structure from the Materials Project or the Crystallography Open Database and relaxing it with the learned potential PET-OMat", "slab": {"atoms": 96, "thickness_A": 29.2, "surface_cell": {"a": 5.29, "b": 9.16, "gamma": 90.0}}}, "values": {"surface_energy_J_per_m2": 0.6, "ionisation_energy_eV": 5.23, "electron_affinity_eV": 1.94, "ionisation_energy_hse06_eV": 6.01, "electron_affinity_hse06_eV": 1.66, "gap_at_face_eV": 3.29, "tensile_surface_stress_averaged_over_directions_N_per_m": -0.2, "outer_atoms_move_out_from_slab_middle_A": {"Ba": -0.36}}, "ground_state": {"method": "r²SCAN", "program": "dft", "energy_above_hull_meV_per_atom": 0, "magnetic_order": "none"}, "run_times": {"this_property": ["The learned potential PET-OMat, first guess at the structure, which DFT may not use (16 atoms): 10 s on 4 vCPUs (Intel Xeon).", "The learned potential PET-OMat, screening and relaxations of candidate slabs, 4 runs (at most 128 atoms): from 3.5 min (1 face) to 18 min (12 faces) on 16 vCPUs (AMD EPYC), summing to 33 min.", "r²SCAN relaxation in a fixed cell, 5 runs (cell with vacuum): from 44 s (64 atoms, 8 k-points, 7 steps) to 74 s (96 atoms, 4 k-points, 10 steps) on 16 vCPUs (AMD EPYC), summing to 5.3 min.", "r²SCAN single point, 11 runs: from 16 s (32 atoms, 36 k-points) to 5.6 min (96 atoms, 44 k-points, cell with vacuum) on 16 vCPUs, summing to 12 min.", "r²SCAN single point, 3 runs (16 atoms): from 15 s (64 k-points) to 23 s (80 k-points) on 4 vCPUs (AMD EPYC), summing to 56 s.", "r²SCAN single point with band energies, 2 runs (96 atoms, cell with vacuum): 65 s (12 k-points, bands at 18 k-points) and 1.7 min (6 k-points, bands at 14 k-points) on 16 vCPUs (AMD EPYC).", "r²SCAN single point with band energies, 2 runs (16 atoms, bands at 1 k-point): 8 s (25 k-points) and 8 s (32 k-points) on 4 vCPUs (AMD EPYC).", "HSE06 single point (16 atoms, 25 k-points): 13 s on 16 vCPUs (AMD EPYC).", "HSE06 single point, 2 runs (64 atoms, cell with vacuum): 82 s (4 k-points) and 1.8 min (6 k-points) on 16 vCPUs (AMD EPYC).", "Together these used 15 vCPU-hours.", "These runs were for 4 cuts of its faces together."]}}